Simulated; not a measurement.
{"material": "amorphous Ta₅₉Nb₄₁ oxide", "family": "amorphous high-κ oxides", "design": {"base": "Ta", "second": "Nb", "second_percent": 41, "third": null, "third_percent": 0, "fourth": null, "fourth_percent": 0, "nitrogen": 0}, "nominal_atomic_percent": {"Nb": 11.71, "O": 71.43, "Ta": 16.86}, "method": "One cell of this glass, which learned potentials quenched from the melt and DFT then relaxed. One cell's values scatter about the glass's. Springs kept the hot anions from pairing. So fast a quench leaves more disorder than a real glass has, and the composition may really crystallise or unmix. VASP then calculated the cells in r²SCAN+rVV10 at one k-point, without spin. A cell counts as relaxed if no force is over 0.15 eV/Å. A learned potential proposes how the ions follow a strain or a field, and directions in which it slides are pinned. That can leave one cell's modulus a fifth too high. The moduli are Voigt's averages, an upper bound. Neighbours are counted within 1.32 times the cation's usual distance to its three nearest anions, and their means are over the cations. The mean bond length averages each kind of bond's median. The formation energy is from the elements' crystals and molecules, whose runs had their own cutoff and k-meshes, with no correction. The electrons' responses are plain r²SCAN's. The spectrum is of independent electrons on a finer mesh, with the empty bands raised by HSE06's shift. Tauc's line is fitted where α is 30,000 to 200,000 per cm, and no gap is given where it ends well below the cells' lowest transitions. The index is at 633 nm, from ε∞ in a finite field, with that spectrum's dispersion.", "check_against_measurements": {"summary": "Against measurements on dense films and bulk glasses of oxides and oxynitrides, this method's mean error, and its root-mean-square error in a change, were: density 1% low and 5% (45 cases); Young's modulus 18% low and 21% (29 cases); index 1% high and 3% (34 cases); dielectric constant κ 3% low and 37% (76 cases); Tauc gap 13% low and 23% (31 cases, and 1 with no value). Over amorphous materials of all sorts, they were 1% high and 2% for 50 bond lengths, and 1% high and 13% for 53 coordination numbers. No formation energy or thermal conductivity was compared.", "properties": {"density": {"bar": "met", "least_change_taken_as_resolved": "12%"}, "Young's modulus": {"bar": "missed, with an error in a change of 21% (23% among films), against a bar of 11% and 64% for predicting no change", "least_change_taken_as_resolved": "26%"}, "refractive index": {"bar": "missed, with an error in a change of 4.1% among films, against a bar of 3.5% and 19% for predicting no change", "least_change_taken_as_resolved": "7%"}, "dielectric constant κ": {"bar": "missed, with an error in a change of 37% (45% among films), against a bar of 15% and 90% for predicting no change", "least_change_taken_as_resolved": "57%"}, "Tauc gap": {"bar": "missed, with an error in a change of 23%, against a bar of 9% and 39% for predicting no change", "least_change_taken_as_resolved": "26%"}, "mean bond length": {"bar": "missed, with an error in a change of 2.7% among films, against a bar of 2% and 22% for predicting no change", "least_change_taken_as_resolved": "4%"}, "mean coordination number": {"bar": "missed, with an error in a change of 13% (15% among films), against a bar of 10% and 69% for predicting no change", "least_change_taken_as_resolved": "17%"}}}, "atoms_in_the_cell": {"Nb": 12, "O": 70, "Ta": 16}, "density_g_per_cm3": 5.99, "youngs_modulus_gpa": 81.807, "mean_coordination": 5.571, "mean_bond_length_angstrom": 1.956, "formation_energy_ev_per_atom": -2.955, "static_dielectric_constant": 19.721, "refractive_index": 2.11, "tauc_gap_ev": 4.467, "bulk_modulus_gpa": 64.851, "shear_modulus_gpa": 31.714, "electronic_dielectric_constant": 4.247, "hse06_gap_between_levels_at_gamma_ev": 4.48, "failures": [], "structure_from_the_learned_potential": {"cubic_cell_side_angstrom": 11.273, "positions_angstrom": {"Nb": [[1.382, 0.549, 0.705], [7.081, 10.939, 4.879], [5.866, 3.402, 11.046], [5.587, 8.455, 2.368], [6.5, 0.72, 1.715], [1.7, 2.369, 3.244], [10.13, 4.611, 7.348], [3.215, 2.004, 6.595], [1.203, 6.121, 3.053], [5.693, 7.192, 8.291], [9.92, 10.637, 2.357], [6.609, 2.052, 8.078]], "O": [[8.165, 0.091, 1.451], [0.848, 10.483, 7.519], [5.377, 0.477, 9.04], [0.087, 1.944, 3.885], [4.644, 4.673, 0.358], [10.995, 7.208, 9.361], [7.289, 7.976, 1.582], [0.925, 5.89, 5.004], [1.857, 4.21, 3.344], [7.377, 6.713, 9.04], [9.253, 6.733, 0.159], [1.481, 2.356, 1.323], [9.815, 11.053, 8.625], [7.503, 0.43, 7.802], [8.271, 9.771, 6.098], [7.53, 4.359, 11.039], [2.33, 0.508, 2.649], [5.435, 3.223, 9.302], [2.332, 6.975, 7.547], [10.763, 0.524, 1.232], [10.803, 6.203, 2.403], [2.115, 10.088, 5.016], [4.028, 9.514, 2.952], [7.927, 3.389, 7.943], [4.034, 9.668, 9.516], [7.58, 1.972, 10.026], [6.771, 9.656, 3.58], [3.435, 0.136, 7.171], [1.68, 7.935, 3.229], [7.795, 1.504, 5.487], [1.53, 9.978, 1.24], [6.378, 4.595, 4.724], [4.687, 6.745, 9.71], [5.142, 2.205, 6.885], [9.103, 2.859, 3.247], [8.229, 5.419, 2.32], [2.283, 5.201, 10.066], [5.596, 10.387, 0.895], [6.476, 9.269, 8.366], [10.038, 3.284, 6.005], [0.711, 0.687, 10.108], [1.513, 1.868, 7.499], [4.554, 7.597, 1.017], [10.762, 8.601, 5.716], [9.48, 6.027, 6.375], [2.344, 5.977, 1.503], [10.593, 0.57, 5.989], [7.048, 7.289, 6.02], [0.092, 10.335, 3.609], [8.919, 7.633, 3.934], [4.473, 8.378, 7.154], [9.16, 8.234, 7.768], [6.906, 2.732, 1.61], [3.038, 0.555, 11.008], [2.944, 3.938, 6.742], [8.993, 0.072, 3.893], [0.606, 5.084, 7.63], [9.742, 3.251, 0.336], [5.694, 10.682, 6.039], [2.331, 7.676, 10.479], [3.675, 6.047, 5.083], [6.103, 0.832, 3.476], [10.332, 2.552, 8.744], [8.586, 9.093, 9.992], [5.321, 1.549, 0.278], [5.583, 7.143, 3.6], [9.864, 8.926, 1.684], [9.462, 5.072, 9.127], [2.902, 1.931, 4.799], [5.327, 5.747, 7.196]], "Ta": [[0.367, 10.21, 5.711], [8.337, 9.972, 8.229], [4.628, 11.045, 10.611], [1.489, 6.641, 9.216], [8.877, 7.818, 5.797], [4.724, 10.134, 7.684], [2.197, 9.804, 3.081], [9.078, 7.302, 9.668], [8.919, 3.271, 9.835], [8.516, 3.711, 1.722], [5.658, 6.069, 5.265], [3.509, 6.28, 0.069], [8.953, 7.221, 2.005], [9.533, 1.837, 4.894], [0.148, 0.828, 8.384], [2.297, 5.606, 6.235]]}}, "structure_relaxed_by_dft": {"cubic_cell_side_angstrom": 11.246, "positions_angstrom": {"Nb": [[1.385, 0.565, 0.668], [7.064, 11.073, 4.844], [5.852, 3.263, 11.09], [5.558, 8.481, 2.269], [6.465, 0.524, 1.856], [1.726, 2.377, 3.215], [10.132, 4.609, 7.364], [3.223, 1.997, 6.548], [1.184, 6.118, 3.057], [5.684, 7.13, 8.271], [9.904, 10.645, 2.351], [6.582, 2.038, 8.07]], "O": [[8.185, 0.184, 1.455], [0.872, 10.43, 7.537], [5.345, 0.438, 8.991], [0.102, 1.92, 3.846], [4.598, 4.52, 0.405], [10.983, 7.209, 9.376], [7.268, 7.954, 1.575], [0.892, 5.939, 5.014], [1.833, 4.212, 3.404], [7.358, 6.665, 9.035], [9.235, 6.71, 0.171], [1.538, 2.385, 1.292], [9.775, 11.042, 8.563], [7.445, 0.404, 7.76], [8.239, 9.745, 6.073], [7.469, 4.303, 11.009], [2.32, 0.511, 2.612], [5.388, 3.099, 9.338], [2.361, 6.984, 7.556], [10.75, 0.583, 1.254], [10.736, 6.19, 2.427], [2.137, 9.99, 5.006], [3.983, 9.55, 2.828], [7.878, 3.397, 7.958], [3.985, 9.6, 9.417], [7.581, 1.922, 10.002], [6.716, 10.038, 3.229], [3.445, 0.117, 7.063], [1.664, 7.926, 3.164], [7.82, 1.535, 5.541], [1.447, 9.966, 1.208], [6.298, 4.719, 4.59], [4.697, 6.676, 9.721], [5.141, 2.206, 6.846], [9.084, 2.885, 3.289], [8.15, 5.402, 2.302], [2.281, 5.123, 10.03], [5.613, 10.185, 0.819], [6.441, 9.208, 8.341], [10.059, 3.283, 6.016], [0.675, 0.705, 10.072], [1.554, 1.856, 7.492], [4.553, 7.41, 1.105], [10.733, 8.572, 5.707], [9.486, 6.012, 6.371], [2.296, 5.883, 1.496], [10.642, 0.598, 6.016], [7.034, 7.251, 6.147], [0.096, 10.349, 3.628], [8.813, 7.63, 3.943], [4.5, 8.312, 7.059], [9.15, 8.202, 7.772], [6.898, 2.64, 1.614], [3.038, 0.506, 10.942], [2.914, 3.936, 6.623], [8.999, 0.1, 3.927], [0.637, 5.103, 7.64], [9.712, 3.239, 0.352], [5.688, 10.596, 5.937], [2.359, 7.597, 10.494], [3.63, 6.13, 5.003], [6.145, 1.111, 3.591], [10.313, 2.581, 8.694], [8.538, 9.08, 9.971], [5.366, 1.368, 0.357], [5.644, 7.452, 3.765], [9.82, 8.923, 1.718], [9.44, 5.069, 9.122], [2.915, 1.892, 4.752], [5.242, 5.701, 7.168]], "Ta": [[0.401, 10.167, 5.718], [8.297, 9.94, 8.191], [4.626, 10.938, 10.557], [1.491, 6.602, 9.2], [8.849, 7.806, 5.807], [4.708, 10.072, 7.608], [2.161, 9.802, 3.048], [9.055, 7.289, 9.651], [8.894, 3.256, 9.833], [8.461, 3.676, 1.734], [5.603, 6.161, 5.253], [3.49, 6.138, 0.073], [8.926, 7.179, 2.019], [9.58, 1.851, 4.885], [0.139, 0.834, 8.327], [2.296, 5.638, 6.207]]}}, "run_times": ["melt and quench on the learned potential PET-MAD-S 1.6, 6 runs (98 atoms): 3,886 to 10,199 s each on 4 vCPUs (AMD EPYC, Intel Xeon).", "r²SCAN+rVV10 relaxation in VASP, 6 runs (98 atoms): 433 to 1,427 s each on 16 vCPUs (AMD EPYC, Intel Xeon).", "r²SCAN response to a field in VASP, 4 runs (98 atoms): 1,511 to 2,374 s each on 16 vCPUs (AMD EPYC, Intel Xeon).", "r²SCAN+rVV10 force constants in VASP, 4 runs (98 atoms): 533 to 854 s each on 16 vCPUs (AMD EPYC, Intel Xeon).", "r²SCAN+rVV10 elastic constants in VASP, 6 runs (98 atoms): 899 to 1,045 s each on 16 vCPUs (AMD EPYC, Intel Xeon).", "HSE06 levels in VASP, 4 runs (98 atoms): 208 to 426 s each on 16 vCPUs (AMD EPYC, Intel Xeon).", "r²SCAN optical spectrum in VASP, 4 runs (98 atoms): 503 to 952 s each on 16 vCPUs (AMD EPYC, Intel Xeon).", "r²SCAN response to a field in VASP (again, by damped steps, as the Born charges had missed their sum rule), 2 runs (98 atoms): 3,010 to 3,708 s each on 16 vCPUs (Intel Xeon)."]}